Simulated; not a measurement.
{"formula": "BaMg2MnH8", "space_group": "P-3m1", "property": "relaxed structure and formation energy", "method": {"name": "r²SCAN", "program": "dft", "known_error": "On compounds other than oxides and halides in our tests, it missed measured formation enthalpies by 0.06 eV per atom and volumes by 1.6% on average. Its competing phases and elements may have used any of our builds. Put on one zero, their energies agreed within 0.13 meV per atom in nine of ten, but about one magnetic run in fifty ended in another state."}, "notes": ["A learned potential took the relaxation's first steps, and DFT finished it. No distortion of lower symmetry was looked for, except any that an order of spins or orbitals brings, so the crystal may be unstable against one.", "The hull is built from a list of measured and predicted phases of these elements, in the same method. Most of those were relaxed by a learned potential and then loosely by DFT, which in a few left the potential's cell as it was.", "In our tests the cohesive energies of 22 transition metals missed by 0.4 eV per atom on average, and a compound carries its elements' errors in proportion.", "The formation energy leaves out zero-point energy, which matters with so much hydrogen.", "A label such as H1 counts that element's sites, in the structure's order.", "Its gap is called direct or indirect in the zone of the magnetic cell, which is twice as large as the crystal's primitive cell and folds its bands.", "r²SCAN can choose the wrong magnetic order, or give one to a crystal that really has none."], "caution": "Some of these results are doubtful; see the notes after them.", "values": {"formation_energy_eV_per_atom": -0.379, "energy_above_hull_meV_per_atom": 0, "cohesive_energy_eV_per_atom": 2.66, "band_gap_eV": 1.13, "gap_is_direct": false, "least_direct_gap_eV": 1.25, "density_g_per_cm3": 3.25, "volume_Å3_per_atom": 10.59, "magnetic_order": "antiferromagnetic", "kind_of_order_is_decided_in_this_method": true, "net_moment_μB_per_formula_unit": 0.0, "dimensions_of_bonding": 3, "is_polar": false, "nearest_neighbours_Å": {"Mn–H": 1.62, "Mg–H": 1.91, "Ba–H": 2.78}, "neighbours": {"Ba": "12 H (6 at 2.78 and 6 at 2.84 Å) [distorted BaH₁₂ icosahedron]", "Mg": "10 H (1 at 1.91, 3 at 2.14 and 6 at 2.32 Å)", "Mn": "6 H at 1.62 Å [MnH₆ octahedron]", "H1": "1 Mg at 1.91 Å and 3 Ba at 2.78 Å", "H2": "1 Mn at 1.62 Å, 3 Mg (1 at 2.14 and 2 at 2.32 Å) and 1 Ba at 2.84 Å"}, "shortest_distances_of_other_pairs_Å": {"Mg–Mn": 2.78, "Mg–Mg": 3.08, "Ba–Mn": 3.41, "Ba–Mg": 3.77}, "lowest_mixture_of_other_formulas": [{"formula": "Ba2Mg3H10", "space_group": "C2/m", "share_of_atoms": 0.417, "formation_energy_eV_per_atom": -0.469, "structure_is_from": "the Materials Project"}, {"formula": "Mg3MnH7", "space_group": "P6_3/mmc", "share_of_atoms": 0.306, "formation_energy_eV_per_atom": -0.282, "structure_is_from": "the Materials Project"}, {"formula": "BaMn2H6", "space_group": "P6/mmm", "share_of_atoms": 0.25, "formation_energy_eV_per_atom": -0.335, "structure_is_by_analogy": true}, {"formula": "H2", "share_of_atoms": 0.028}], "energy_above_that_mixture_meV_per_atom": -13}, "structure": {"cell": {"a": 4.636, "c": 6.826}, "sites": [["Ba", "1a", 0, 0, 0], ["Mg", "2d", "1/3", "2/3", 0.3881], ["Mn", "1b", 0, 0, 0.5], ["H", "2d", "1/3", "2/3", 0.108], ["H", "6i", 0.1669, 0.8331, 0.6326]], "relaxed_in": "r²SCAN", "before_relaxation": {"source": "a calculated one, made by putting other elements into a structure from the Materials Project or the Crystallography Open Database and relaxing it with the learned potential PET-OMat", "space_group": "P-3m1", "cell": {"a": 4.635, "c": 7.013}, "sites": [["Ba", "1a", 0, 0, 0], ["Mg", "2d", "1/3", "2/3", 0.3852], ["Mn", "1b", 0, 0, 0.5], ["H", "2d", "1/3", "2/3", 0.1093], ["H", "6i", 0.1632, 0.8368, 0.6374]]}}, "notes_on_the_results": {"notes": ["Through its 12 H, Ba shares faces with 6 Mg and 2 Mn, edges with 6 Ba, and corners with 6 Mg. Through its 10 H, Mg shares faces with 3 Ba, 3 Mg and 3 Mn, and corners with 3 Ba and 6 Mg. Through its 6 H, Mn shares faces with 2 Ba and 6 Mg.", "The formation energy is relative to bcc Ba, hcp Mg, antiferromagnetic δ-Mn (lower in r²SCAN than its usual form) and H₂ molecules.", "Another structure of this formula, one built by analogy with a form of BaMg₂OsH₈, in space group P4_2/mmc, lies 9 meV per atom above the crystal.", "The relaxed crystal is itself among the listed phases, one from our own calculations.", "Without a U, the gap in r²SCAN of a compound with moments on an open d shell can be several times too narrow."]}, "run_times": {"relaxation_and_ground_state": ["r²SCAN single point, 6 runs: from 5 s (12 atoms, 108 k-points, light settings) to 14 s (12 atoms, 384 k-points, spin-polarised) on 4 vCPUs, summing to 50 s.", "r²SCAN single point, 4 runs (spin-polarised): from 8 s (24 atoms, 72 k-points, light settings) to 18 s (24 atoms, 256 k-points) on 16 vCPUs (AMD EPYC), summing to 43 s.", "r²SCAN relaxation (12 atoms, 240 k-points, spin-polarised, 6 steps): 10 s on 16 vCPUs (AMD EPYC).", "r²SCAN single point with band energies, 2 runs (24 atoms, 256 k-points, spin-polarised): 14 s (bands at 31 k-points) and 28 s (bands at 101 k-points) on 16 vCPUs (AMD EPYC).", "Together these used 29 vCPU-minutes."]}}